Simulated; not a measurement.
{"formula": "Sc2S0.35Se2.65", "space_group": "Fddd", "property": "random alloy", "of": {"alloy": "Sc2(S1-xSex)3", "x": 0.883}, "method": {"name": "r²SCAN on a special quasirandom cell of 100 atoms, at 0 K and without the entropy of mixing; the gap is HSE06's without spin–orbit coupling, self-consistent on one k-point, plus what a dense mesh adds in the end members, and with degenerate band edges averaged", "program": "The DFT code, and icet 4.0 for the arrangement", "known_error": "In our tests on 150 semiconductors to which it gave 1 to 4 eV, HSE06 missed the measured gap by 0.3 eV on average, and was up to about 1 eV too narrow in ionic ones; in 15 alloys, mostly of tetrahedral semiconductors, its bowing was 0.2 eV off on average."}, "notes": ["The distances are means over each shared site's 4 nearest atoms.", "S is spread evenly over 2 kinds of site, though real atoms may prefer one.", "The formation energy is relative to hcp Sc (ferromagnetic in r²SCAN, unlike the real metal; the moments lower that metal by about 40 meV per Sc atom), trigonal Se and orthorhombic S₈.", "Coordinates of k are in the reciprocal axes of the conventional cell."], "caution": "Some of these results are doubtful; see the notes after them.", "values": {"band_gap_eV": 1.5, "band_gap_with_spin_orbit_eV": 1.37, "gap_type": null, "valence_top_at": "Γ", "conduction_bottom_at": "zone-boundary point k = (0, 1, 0)", "least_direct_gap_eV": 1.51, "bowing_at_this_x_eV": 0.21, "end_members_gaps_in_this_structure_eV": {"Sc2S3": 1.99, "Sc2Se3": 1.46}, "mixing_energy_meV_per_atom": 2.9, "interaction_parameter_eV_per_shared_site": 0.046, "formation_energy_eV_per_atom": -1.994, "density_g_per_cm3": 4.31, "volume_Å3_per_atom": 23.9, "volume_above_vegards_law_percent": 0.0, "mean_nearest_neighbour_distances_Å": {"Sc–S": 2.61, "Sc–Se": 2.7}}, "structure": {"origin_choice": 2, "cell": {"a": 7.685, "b": 10.834, "c": 22.961}, "sites": [["Sc", "16g", 0.125, 0.125, 0.0419], ["Sc", "16g", 0.125, 0.125, 0.3764], [{"S": 0.117, "Se": 0.883}, "16e", 0.3702, 0.125, 0.125], [{"S": 0.117, "Se": 0.883}, "32h", 0.1194, 0.3717, 0.2064]], "relaxed_in": "r²SCAN", "starting_structure": "one between the relaxed Sc2S3 and Sc2Se3, both begun in the structure of Sc2S3, which is a calculated one from the Materials Project"}, "ground_state": {"method": "r²SCAN", "program": "dft", "energy_above_hull_meV_per_atom": 3}, "notes_on_the_results": {"notes": ["The direct and indirect gaps are too close to tell which is the smaller.", "The gap with spin–orbit coupling is HSE06's, less the 0.13 eV that the coupling takes from r²SCAN's gap in this cell.", "The structure is the supercell's average, in Sc2S3's symmetry, and the atoms lie up to 0.15 Å from its sites. A learned potential took the relaxation's first steps, and DFT finished it."]}, "run_times": {"this_property": ["r²SCAN single point, 2 runs (20 atoms): 14 s (24 k-points, spin-polarised) and 22 s (96 k-points) on 16 vCPUs (Intel Xeon).", "r²SCAN relaxation (20 atoms, 24 k-points, 4 steps): 23 s on 16 vCPUs (Intel Xeon).", "r²SCAN single point with band energies, 2 runs (20 atoms, 24 k-points): 12 s (bands at 18 k-points) and 27 s (bands at 53 k-points) on 16 vCPUs (Intel Xeon).", "r²SCAN single point with band energies (20 atoms, 24 k-points, bands at 10 k-points): 25 s on 4 vCPUs (Intel Xeon).", "The learned potential PET-MAD, first guess at the structure, which DFT may not use (20 atoms): 12 s on 4 vCPUs (AMD EPYC).", "r²SCAN single point, 3 runs (20 atoms): from 23 s (40 k-points) to 40 s (25 k-points, spin-polarised) on 4 vCPUs (Intel Xeon), summing to 99 s.", "r²SCAN single point, 2 runs (20 atoms, 96 k-points): 15 to 22 s each on 16 vCPUs (Intel Xeon).", "r²SCAN relaxation, 2 runs (5 steps): 25 s (20 atoms, 48 k-points) and 1.9 min (100 atoms, 2×2×2 k-mesh) on 16 vCPUs.", "r²SCAN single point with band energies, 2 runs: 26 s (20 atoms, 48 k-points, bands at 54 k-points) and 51 s (100 atoms, 1 k-point, bands at 2 k-points) on 16 vCPUs (Intel Xeon).", "r²SCAN single point with band energies, 3 runs (20 atoms): from 9 s (5 k-points, bands at 2 k-points) to 33 s (48 k-points, bands at 8 k-points) on 4 vCPUs (Intel Xeon), summing to 56 s.", "The learned potential PET-MAD, relaxations of the shaken end members, with the choice of their supercell (100 atoms): 41 s on 4 vCPUs (AMD EPYC).", "HSE06 single point with band energies, 2 runs (20 atoms, bands at 2 k-points): 34 s (48 k-points) and 45 s (32 k-points) on 32 vCPUs (Intel Xeon).", "HSE06 single point with band energies, 2 runs (20 atoms, 5 k-points, bands at 2 k-points): 60 s to 2.3 min each on 16 vCPUs (Intel Xeon).", "icet and the learned potential PET-MAD, search for a special quasirandom structure, and its relaxation to start DFT from (100 atoms): 44 s on 4 vCPUs (AMD EPYC).", "r²SCAN+SOC single point with band energies, 2 runs (20 atoms, 5 k-points, bands at 2 k-points): 24 to 40 s each on 4 vCPUs (Intel Xeon).", "r²SCAN+SOC single point with band energies (100 atoms, 1 k-point, bands at 2 k-points): 2.9 min on 16 vCPUs (Intel Xeon).", "HSE06 single point with unfolded bands (100 atoms, 1 k-point, bands at 2 k-points): 36 min on 32 vCPUs (Intel Xeon).", "Together these used 24 vCPU-hours.", "Its runs, timed or not, include those on its pure end members."]}}